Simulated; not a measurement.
{"formula": "Al2O3", "space_group": "R-3c", "property": "point defect", "of": {"defect": "B on Al's site"}, "method": {"name": "r²SCAN supercell at one k-point, searched from several starting structures in PBEsol, relaxed in VASP, given its energies by single points in our DFT code, corrected for its size, and set against HSE06's band edges, with VASP's changes of energy in a larger supercell of 190 atoms", "program": "VASP 6.6.1 for the supercells' structures, with our DFT code for their energies, our DFT code for the band edges and the permittivity, and pydefect 0.10.1 for the correction", "known_error": "This sort of defect wasn't checked systematically, but donors' levels deeper than 0.1 eV were 0.4 eV from measured ones on average, and anion vacancies' 0.6 eV, and localised holes were up to 0.8 eV too deep; formation energies were 0.5 eV off for Schottky and Frenkel pairs, nearly all in halides, and a like calculation of neutral oxygen vacancies was 0.8 eV off; those tests had no larger supercell. All those tests but the oxygen vacancies' had VASP's energies for the supercells, and not our DFT code's. The cells weren't relaxed again in our DFT code, which would usually change the energies only slightly. A capture's relaxation and emission peak are more sensitive to that."}, "notes": ["Charges from +4 to −2 were calculated, in a supercell of 80 atoms whose images lie 9.5 Å apart. There, at one mean-value k-point, away from Γ, VASP relaxed 43 defect structures with PBEsol, and then, with r²SCAN, the best at each charge that the defect held. A relaxation stops, often at its first step in the second functional, once it is predicted to gain under 4 meV more in the first or 8 meV in the second, and that gain is counted. One that runs out of steps may have up to 50 meV left. The size correction (after Kumagai and Oba) uses a static permittivity of 9.3 to 11.3 by axis.", "O₂ is taken as no richer than at 1000 K and 1 bar, and all else is at 0 K.", "The remaining notes are on the crystal's structure and ground state.", "The gap in r²SCAN is typically 20 to 30% too narrow, by our tests."], "caution": "Some of these results are doubtful; see the notes after them.", "values": {"host_band_gap_eV": 8.09, "stable_charges": [1, 0, -1, -2], "transition_levels": [{"charges": "+1/0", "above_valence_band_eV": 1.86, "below_conduction_band_eV": 6.23, "kind": "hole localised at the defect"}, {"charges": "0/-1", "above_valence_band_eV": 7.08, "below_conduction_band_eV": 1.01}, {"charges": "-1/-2", "above_valence_band_eV": 7.17, "below_conduction_band_eV": 0.92}], "formation_energy_with_fermi_level_at_valence_band_top_eV": {"+3": 0.43, "+2": 0.88, "+1": 0.19, "0": 2.04, "-1": 9.13, "-2": 16.3}, "formation_energy_with_fermi_level_in_mid_gap_eV": 2.04, "growth_for_these_energies": {"favours_the_defect": "most", "chemical_potentials_from_elements_at_0_K_eV": {"B": -5.0, "Al": -6.62}, "in_equilibrium_with": ["solid Al₅O₆(BO₃) from the Materials Project"]}, "unpaired_electrons": {"+1": 1, "0": 0, "-1": 1, "-2": 0}, "capture_of_a_carrier": {"charge_before": 1, "captures": "electron", "zero_phonon_line_eV": 6.24, "relaxation_energy_eV": 1.4, "mean_phonon_energy_meV": 79, "huang_rhys_factor": 17.7, "classical_barrier_to_nonradiative_capture_eV": 4.18, "emission_peak_if_radiative_eV": 4.84, "emission_width_at_300_K_eV": 0.82}}, "structure": {"cell": {"a": 4.759, "c": 12.995}, "sites": [["Al", "12c", 0, 0, 0.1481], ["O", "18e", 0.3064, 0, 0.25]], "relaxed_in": "r²SCAN", "starting_structure": "a measured one from the Crystallography Open Database"}, "ground_state": {"method": "r²SCAN", "program": "our DFT code", "energy_above_hull_meV_per_atom": 0, "magnetic_order": "none"}, "notes_on_the_results": {"notes": ["Aligned by the mean electrostatic potential, HSE06's valence-band top lies 0.89 eV below r²SCAN's, and its conduction-band bottom 0.05 eV above r²SCAN's, whose gap is 7.16 eV with the supercell's settings. Unless it is said below, a deep level stays put while those edges move, so its depth changes by that edge's shift.", "The formation energies and levels are from single points in our DFT code with r²SCAN, at the same k-point, on the structures that VASP relaxed: the perfect cell's and the defect's at charges of +4, +3, +2, +1, 0, −1 and −2, and also as the trapped hole distorts it. The elements' energies are our DFT code's too, as the chemical potentials are. The structures, the spins, the orbitals that decide which states count, the changes in the larger supercell and the relaxation that follows a capture are VASP's. So are r²SCAN's own gap and band edges above, and the energy by which the perfect crystal traps a carrier, which therefore compares only roughly with the energies here.", "With r²SCAN, VASP also relaxed the states that are stable or nearly so in a larger supercell, of 190 atoms whose images lie 12.7 Å apart, and corrected them likewise. That changed their energies by +0.03 eV at +1 with the hole trapped, +0.01 eV at 0, −0.06 eV at −1 and −0.06 eV at −2. The results include those changes, while the structures, the relaxation that follows a capture and any other state's energy are the first cell's. Counting from the valence-band top, the first cell alone gave (+1/0) at 1.88 eV; (0/−1) at 7.15 eV; (−1/−2) at 7.17 eV.", "At the level (+1/0) the hole is localised on a single O (one with 3 Al neighbours). Its energy is taken from the orbital that it empties, in the distorted cell with that orbital filled, since r²SCAN would spread it out, and moves with the valence-band top from r²SCAN to HSE06.", "At a charge of 0, it has 3 O at 1.42 Å, where Al had 6 O at 1.86 to 1.97 Å (of which 3 O are now 2.71 Å away), and lies 0.8 Å off the site. At a charge of −1, with one unpaired electron and 64% of the atoms' spin on one B, it has 3 O at 1.51 Å, where Al had 6 O at 1.86 to 1.97 Å (of which 3 O are now 3.04 Å away), and lies 1.2 Å off the site. At a charge of −2, it has 3 O at 1.60 Å, where Al had 6 O at 1.86 to 1.97 Å (of which 3 O are now 3.20 Å away), and lies 1.4 Å off the site. At a charge of +1 the defect has the localised hole. 78% of its orbital is on one O, with 11% on another O nearby. The first O's 3 bonds to Al, of 1.76 to 1.86 Å, lengthen by between 0.08 and 0.14 Å.", "At a charge of +2 it or the atoms near it can rearrange, but the best such structure that was found misses being stable by 0.70 eV where it comes nearest: it has 4 O at 1.46 to 1.57 Å, where Al had 6 O at 1.86 to 1.97 Å (of which 2 O are now 2.26 to 2.69 Å away), and lies 0.6 Å off the site, and one O atom has moved 1.1 Å towards the defect's site, and two O have formed a bond of 1.49 Å.", "At a charge of +1 the defect can capture an electron from the conduction-band bottom, which frees 6.24 eV. The atoms then move, by 1.4 amu^½ Å in mass-weighted distance, and give 1.40 eV to phonons, so the emission peaks at 4.84 eV. Of that relaxation, 0.47 eV is the correction for the cell's size, mostly for the ions' polarisation beyond it. The motion and its forces are only those within the cell. By the forces that set off that motion, the phonons' mean energy is 79 meV, and so the Huang–Rhys factor is 18. That makes the band 0.78 eV wide at half its height in the cold, and 0.82 eV at 300 K. The two states' parabolas cross 4.2 eV up, which is the classical barrier to capture without light. Any error in HSE06's gap passes into these energies. Stiff modes rule the phonons' mean energy, so the Huang–Rhys factor is a lower bound. In our tests in GaN, this method's emission peaks were 0.15 to 0.9 eV too low.", "By this method a hole also traps itself in the perfect crystal, by 0.81 eV, so no more than the rest of its depth binds it to the defect.", "The charge −1 is stable by only 0.04 eV, which is within this method's error, so it may not be stable at all. An electron that might trap itself beside it wasn't sought. Only the nearest neighbours are listed, so longer bonds may be left out. HSE06 often makes so wide a gap too narrow, by a few tenths of an eV or, in the widest, by over 2 eV, so levels may lie further from one edge or both than is given, and one just inside the true gap may be missed. The edges' error also passes into the formation energies of charged states, and of those with a shallow or localised carrier.", "The functionals r²SCAN and HSE06 agree that this defect can turn positive (a donor level) or negative (an acceptor level), but not on its charges: in r²SCAN it is stable at a charge of +1, 0, −1 and −2; in HSE06 at +3, +2, +1, 0 and −2. A level counts here however deep it is, and needn't dope the crystal. Further charges may be stable in HSE06. The one level that can be compared is (+1/0): r²SCAN and HSE06 put it 23% and 12% of the way up their gaps, and differ by 11% of the gap. These results aren't independent: the hybrid starts from r²SCAN's structures and spins and tries no other charge, and r²SCAN takes HSE06's band edges. The defect wasn't calculated in DD-RSH-CAM. The programs differ too, since r²SCAN's energies are our DFT code's and a hybrid's are VASP's, which can account for part of any disagreement. In r²SCAN, the two programs put this defect's levels up to 0.05 eV apart, or 0.6% of the gap."]}, "run_times": {"this_property": ["Our DFT code, r²SCAN single point, 10 runs: from 6 s (10 atoms, 100 k-points) to 39 s (80 atoms, 1 k-point) on 4 vCPUs (Intel Xeon), summing to 2.7 min.", "Our DFT code, HSE06 single point with band energies (10 atoms, 4×4×4 k-mesh, bands at 1 k-point): 9 s on 16 vCPUs (AMD EPYC).", "Our DFT code, r²SCAN single point with band energies, 2 runs (10 atoms, 6×6×6 k-mesh): 5 s (bands at 4 k-points) and 19 s (bands at 18 k-points) on 4 vCPUs (Intel Xeon).", "Our DFT code, r²SCAN DFPT Γ-point phonons, permittivity and Born charges with their ground state (10 atoms, 100 k-points, further k-points of its own for the field's response): 9 s on 16 vCPUs (AMD EPYC).", "pydefect, finite-size charge corrections, 53 runs: 2 to 4 s each on 4 vCPUs, summing to 1.8 min.", "Its runs, timed or not, include those on the perfect crystal, and any on an element, but not those behind its hull of competing phases."]}}